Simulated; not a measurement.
{"formula": "Ca2Mg2NiAs3", "space_group": "P6_3/mmc", "property": "plasma frequency and Fermi velocity", "method": {"name": "r²SCAN", "program": "The DFT code and BoltzTraP2 26.3.1", "known_error": "In our tests on 28 metals, its plasma frequencies missed the measured ones by 13% in the median and were mostly too high, most of all in the magnets Fe and FeSn, at 1.7 and 2.6 times the measured."}, "notes": ["BoltzTraP2 interpolated the bands from 384 irreducible k-points. The sums over the Fermi surface are at 300 K, without spin–orbit coupling. The plasma frequency is Drude's, unscreened. All electrons are taken to have one mean free path λ, which isn't calculated. Correlations that make electrons heavier are left out.", "These are the figures of the magnetic order that is given, and can change much with that order."], "caution": "The crystal's structure or ground state is in some doubt; see the notes after the results.", "structure": {"cell": {"a": 4.201, "c": 22.575}, "sites": [["Ca", "4e", 0, 0, 0.1612], ["Mg", "4f", "1/3", "2/3", 0.5421], ["Ni", "2c", "1/3", "2/3", 0.25], ["As", "2d", "1/3", "2/3", 0.75], ["As", "4f", "1/3", "2/3", 0.0804]], "relaxed_in": "r²SCAN", "starting_structure": "a calculated one, made by putting other elements into a structure from the Materials Project or the Crystallography Open Database and relaxing it with the learned potential PET-OMat"}, "values": {"plasma_frequency_eV": 2.33, "rms_fermi_velocity_1e5_m_per_s": 3.76, "resistivity_times_mean_free_path_1e-16_ohm_m2": 40.9, "lowest_plasma_frequency_eV": 0.27, "highest_plasma_frequency_eV": 2.85, "resistivity_times_mean_free_path_along_best_axis_1e-16_ohm_m2": 27.5, "resistivity_times_mean_free_path_along_worst_axis_1e-16_ohm_m2": null, "spin_polarisation_of_current_percent": -15}, "ground_state": {"method": "r²SCAN", "program": "dft", "energy_above_hull_meV_per_atom": 45, "magnetic_order": "ferromagnetic", "kind_of_order_is_decided_in_this_method": false}, "notes_on_the_results": {"notes": ["The plasma frequency is 2.85 eV in the ab plane and 0.27 along c, with a root mean square of 2.33.", "The resistivity times λ is 27.5 × 10⁻¹⁶ Ω m² in the ab plane and 1300 along c, with a harmonic mean of 40.9. A product of over 999 isn't given as a value, since it is only rough, and the k-mesh's noise can make it far too low.", "The mean plasma frequency is 1.52 eV for the majority spin and 1.77 eV for the minority spin, which add in squares. In these sums the two spins have 0.05 and 0.27 states per eV and atom, with root-mean-square velocities of 6.29 and 3.09 × 10⁵ m/s. With one relaxation time, the current's spin polarisation is 15%, in favour of the minority spin.", "The remaining notes are on the crystal's structure and ground state.", "The magnetic order is undecided, since the lowest states are too close to rank with confidence. DFT often gives a metal weak moments that the real one lacks, so this one's may not be real."]}, "run_times": {"this_property": ["r²SCAN single point with band energies, 7 runs (16 atoms, 432 k-points, spin-polarised): from 27 s (bands at 32 k-points) to 3.4 min (bands at 156 k-points) on 16 vCPUs, summing to 11 min.", "BoltzTraP2, band interpolation and Boltzmann transport, 4 runs (16 atoms, 10 bands): from 4 s (32 irreducible k-points) to 7 s (384 irreducible k-points) on 4 vCPUs (Intel Xeon), summing to 20 s.", "Together these used 2.8 vCPU-hours."]}}